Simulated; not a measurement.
{"formula": "Sc5Cu4Ag", "space_group": "P4/mmm", "property": "electric field gradients and quadrupole couplings", "method": {"name": "r²SCAN", "program": "dft", "known_error": "In our tests on 74 crystals, 83 quadrupole couplings of various elements lay typically 10% from the measured ones, and within 25% four times in five, though small ones can be far off."}, "caution": "Some of these results are doubtful; see the notes after them.", "values": {"sites": null}, "structure": {"cell": {"a": 3.259, "c": 16.5}, "sites": [["Sc", "1a", 0, 0, 0], ["Sc", "2g", 0, 0, 0.1945], ["Sc", "2g", 0, 0, 0.3882], ["Cu", "2h", 0.5, 0.5, 0.0973], ["Cu", "2h", 0.5, 0.5, 0.2922], ["Ag", "1d", 0.5, 0.5, 0.5]], "relaxed_in": "r²SCAN", "starting_structure": "a calculated one from the Alexandria database"}, "ground_state": {"method": "r²SCAN", "program": "dft", "energy_above_hull_meV_per_atom": 2, "magnetic_order": "none"}, "notes_on_the_results": {"notes": ["The gradients are for atoms at rest. Vzz is the tensor's principal value of largest size, in 10²¹ V/m², and η its asymmetry. C_Q is the size of eQVzz/h, for ⁶³Cu, which has spin 3/2 and Q = −220 mb (Stone, IAEA, INDC(NDS)-0833, 2021). A site's number counts its element's sites in the structure's order. None is given as a value, since a gradient at Cu didn't settle.", "The gradient at Cu1 didn't settle, since its Vzz of about +0.06 changes by 0.04 on a coarser mesh of k-points.", "At Cu2, Vzz = +0.43 along c and η = 0, so ⁶³Cu has C_Q = 2.29 MHz and its NQR line at 1.14 MHz.", "By Löwdin's projections, Cu2's d orbitals hold 9.68 electrons, and dxy + dx²−y² − (dxz + dyz)/2 − dz² is 0.00, with z along the axis of Vzz. These counts move charge from anions to cations, so they compare only between sites with like neighbours, and to about 0.03 electron. A positive imbalance makes Vzz more positive, but uneven p orbitals, which aren't counted, often outweigh it.", "Vzz at other sites: Sc1 +0.14, Sc2 +0.16, Sc3 −0.03, Ag −2.32.", "At another element's site that isn't called unsure, a coarser mesh of k-points may change the gradient by up to a quarter, or by 0.04 × 10²¹ V/m² where it is small."]}, "run_times": {"this_property": ["r²SCAN single point with electric field gradients, 2 runs (10 atoms): 13 s (1,176 k-points) and 24 s (2,352 k-points) on 16 vCPUs (AMD EPYC).", "r²SCAN single point (10 atoms, 484 k-points): 28 s on 4 vCPUs (AMD EPYC).", "Together these used 12 vCPU-minutes."]}}